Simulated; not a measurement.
{"formula": "LaY5Al3", "space_group": "P-62m", "property": "orbital make-up of the electronic states", "method": {"name": "r²SCAN, with Löwdin's projections of the states", "program": "our DFT code", "known_error": "In our tests on 61 crystals, our DFT code and VASP agreed within 0.05 eV on a centre and 1 point on a share nine times in ten, but another choice of orbitals often changes a share by 10 to 60% of itself, and typically moves a centre by 0.1 eV, or by 0.3 for an early metal's d and 0.7 for a metal's p."}, "notes": ["Our DFT code projects the states on free atoms' orbitals, made orthogonal by Löwdin's method, and our own script averages over energy, so counts and shares are approximate.", "A shell's centre is the mean energy of the middle 80% of its filled states, over all its element's atoms, and its marks are the means around their 10% and 90% points. Its count includes its share of the bonds, so a formally empty shell has one too.", "Energies are from the Fermi level, and states are counted down to −12 eV, or −17 for La 5d, Y 4d and Al 3p. A shell may have gaps between its marks, so its centre is a mean and needn't be a level. Weight in a distant band can pull a mark far out, and the centre too.", "Densities of states are of both spins, and are converged to about 5%, except beside narrow peaks and in dips. Those at the Fermi level are averaged over about 0.1 eV, so beside a steep edge they take in its tail.", "The rest of the states lies in shells that aren't named, such as most elements' outer s, or in no orbital, as between the atoms. Most metals' empty p shells aren't projected on, so their neighbours' counts and shares take in part of that weight.", "The d shells of La and Y are wide enough to take in part of the neighbours' states, so their weight in the filled states and at the Fermi level can be too high.", "The f shell of La is empty in the free atom, so its count is mixed in from other states, and its weight in the filled states and at the Fermi level depends much on the projection."], "caution": "The crystal's structure or ground state is in some doubt; see the notes after the results.", "structure": {"cell": {"a": 9.18, "c": 6.723}, "sites": [["La", "2e", 0, 0, 0.2235], ["Y", "3f", 0.3398, 0, 0], ["Y", "3g", 0.6847, 0, 0.5], ["Y", "4h", "1/3", "2/3", 0.2581], ["Al", "3f", 0.6653, 0, 0], ["Al", "3g", 0.3549, 0, 0.5]], "relaxed_in": "r²SCAN", "starting_structure": "a calculated one from the Alexandria database"}, "values": {"filled_shells": {"La 5d": {"electrons_per_atom": 2.5, "centre_eV": -1.34, "lower_mark_eV": -4.0, "upper_mark_eV": -0.3}, "La 4f": {"electrons_per_atom": 0.1, "centre_eV": -0.81, "lower_mark_eV": -2.4, "upper_mark_eV": -0.1}, "Y 4d": {"electrons_per_atom": 2.0, "centre_eV": -1.37, "lower_mark_eV": -4.1, "upper_mark_eV": -0.2}, "Al 3p": {"electrons_per_atom": 2.5, "centre_eV": -1.47, "lower_mark_eV": -2.9, "upper_mark_eV": -0.5}}, "states_at_the_fermi_level_per_eV_per_atom": 0.81, "mean_states_per_eV_per_atom_in_ranges_from_the_fermi_level": {"−1.5 to 0 eV": 0.98, "−0.3 to 0 eV": 0.74, "0 to 0.3 eV": 0.8, "0 to 1.5 eV": 0.81}, "shares_at_the_fermi_level_percent": {"Y 4d": 66, "La 5d": 13, "Al 3p": 12, "La 4f": 2, "the rest": 7}, "states_at_the_fermi_level_per_eV_per_atom_of_its_element": {"La 5d": 0.96, "La 4f": 0.12, "Y 4d": 0.96, "Al 3p": 0.29}}, "ground_state": {"method": "r²SCAN", "program": "our DFT code", "energy_above_hull_meV_per_atom": 25, "magnetic_order": "ferromagnetic", "kind_of_order_is_decided_in_this_method": false}, "notes_on_the_results": {"notes": ["Within 1.5 eV of the Fermi level the density of states, per eV and atom and averaged over about 0.1 eV, is highest (1.33) at −0.90 eV. It stays above half of that from −1.58 to −0.33 eV, which reaches beyond those 1.5 eV. Within 1.5 eV of the Fermi level it is lowest (0.57) at +1.10 eV.", "The remaining notes are on the crystal's structure and ground state.", "The crystal's relaxation began in space group P6_3/mcm with 18 atoms in the primitive cell, and didn't keep that symmetry.", "The magnetic order is undecided, since the lowest states are too close to rank with confidence. DFT often gives a metal weak moments that the real one lacks, so this one's may not be real."]}, "run_times": {"this_property": ["Our DFT code, r²SCAN single point with density of states (36 atoms, 75 k-points, 405-point k-mesh for the density of states, spin-polarised): 7.5 min on 16 vCPUs (AMD EPYC)."]}}